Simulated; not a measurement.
{"series": "Ions by the loss of SiH3 from Al(SiH3)X2, in the gas", "what_changes": "the ligand X", "about": "These values are gathered from the members' own records, and the series may have further members that aren't given here. A pair of members is compared in the methods that have both. The methods disagree on it if two put it in opposite orders, each by more than any stated margin, and it's otherwise too close to tell if one is within that margin. Signs are counted likewise. A percentage is null where the mean size is within the margin. Agreement between methods doesn't show that they're right.", "quantities": [{"quantity": "the threshold at 0 K of dissociative attachment, with the electron on what is lost, in eV", "methods_and_checks": ["A threshold is the least energy that an electron has to bring for the parts at rest, with no barrier or resonance calculated, and a negative one means that the step gives out energy. Single points in PySCF, in a triple-zeta basis with diffuse functions (quadruple zeta for CCSD(T)), on ωB97X-D3(BJ) structures, with a shared spin–orbit shift and, unless the value is vertical, zero-point energy. A member may never have been made. Each ion has the lowest form that any start reached. Other isomers weren't searched for, and may lie lower. Thresholds of attachment aren't checked against measurements."], "members": [{"member": "e⁻ + AlH2(SiH3) → AlH2 + SiH3⁻ (X = H)", "ωB97M-V": 1.57, "PBE0-D3(BJ)": 1.55, "r²SCAN-D4": 1.47, "B2GP-PLYP-D3(BJ)": 1.68, "CCSD(T)": 1.6}, {"member": "e⁻ + AlMe2(SiH3) → AlMe2 + SiH3⁻ (X = Me)", "ωB97M-V": 1.63, "PBE0-D3(BJ)": 1.6, "r²SCAN-D4": 1.53, "B2GP-PLYP-D3(BJ)": 1.72, "CCSD(T)": 1.67}, {"member": "e⁻ + Al(SiH3)Cl2 → AlCl2 + SiH3⁻ (X = Cl)", "ωB97M-V": 1.62, "PBE0-D3(BJ)": 1.6, "r²SCAN-D4": 1.51, "B2GP-PLYP-D3(BJ)": 1.73, "CCSD(T)": 1.66}], "agreement": {"margin": 0.05, "all methods": {"on_each_member's_sign": {"agree": 3, "disagree": 0}, "on_each_pair's_order": {"agree": 0, "disagree": 0, "too_close_to_tell": 3}}, "PBE0-D3(BJ) against ωB97M-V": {"on_each_member's_sign": {"agree": 3, "disagree": 0}, "on_each_pair's_order": {"agree": 0, "disagree": 0, "too_close_to_tell": 3}, "mean_difference": -0.0233, "mean_absolute_difference_as_percent_of_the_mean_size": 1.5, "mean_absolute_difference_in_changes_between_members_as_percent_of_their_mean_size": null}, "r²SCAN-D4 against ωB97M-V": {"on_each_member's_sign": {"agree": 3, "disagree": 0}, "on_each_pair's_order": {"agree": 1, "disagree": 0, "too_close_to_tell": 2}, "mean_difference": -0.103, "mean_absolute_difference_as_percent_of_the_mean_size": 6.4, "mean_absolute_difference_in_changes_between_members_as_percent_of_their_mean_size": null}, "B2GP-PLYP-D3(BJ) against ωB97M-V": {"on_each_member's_sign": {"agree": 3, "disagree": 0}, "on_each_pair's_order": {"agree": 0, "disagree": 0, "too_close_to_tell": 3}, "mean_difference": 0.103, "mean_absolute_difference_as_percent_of_the_mean_size": 6.4, "mean_absolute_difference_in_changes_between_members_as_percent_of_their_mean_size": null}, "CCSD(T) against ωB97M-V": {"on_each_member's_sign": {"agree": 3, "disagree": 0}, "on_each_pair's_order": {"agree": 1, "disagree": 0, "too_close_to_tell": 2}, "mean_difference": 0.0367, "mean_absolute_difference_as_percent_of_the_mean_size": 2.3, "mean_absolute_difference_in_changes_between_members_as_percent_of_their_mean_size": null}}}, {"quantity": "the threshold at 0 K of dissociative ionisation, in eV", "methods_and_checks": ["A threshold is the least energy that an electron has to bring for the parts at rest, with no barrier or resonance calculated, and a negative one means that the step gives out energy. Single points in PySCF, in a triple-zeta basis with diffuse functions (quadruple zeta for CCSD(T)), on ωB97X-D3(BJ) structures, with a shared spin–orbit shift and, unless the value is vertical, zero-point energy. A member may never have been made. Each ion has the lowest form that any start reached. Other isomers weren't searched for, and may lie lower. The check that follows covers only the members that are marked as within it. On 16 measured thresholds of dissociative ionisation (of halomethanes, three hydrides and three carbonyls), ωB97M-V is off by a mean of 0.25 eV (2.1%), which passes the limit of 3% that was set beforehand, as do its trends."], "members": [{"member": "e⁻ + AlH2(SiH3) → AlH2⁺ + SiH3 + 2 e⁻ (X = H)", "ωB97M-V": 9.98, "PBE0-D3(BJ)": 10.08, "r²SCAN-D4": 10.02, "B2GP-PLYP-D3(BJ)": 9.98, "CCSD(T)": 10.07}, {"member": "e⁻ + AlMe2(SiH3) → AlMe2⁺ + SiH3 + 2 e⁻ (X = Me)", "ωB97M-V": 9.08, "PBE0-D3(BJ)": 9.11, "r²SCAN-D4": 9.06, "B2GP-PLYP-D3(BJ)": 9.07, "CCSD(T)": 9.21}, {"member": "e⁻ + Al(SiH3)Cl2 → AlCl2⁺ + SiH3 + 2 e⁻ (X = Cl)", "ωB97M-V": 10.8, "PBE0-D3(BJ)": 10.85, "r²SCAN-D4": 10.74, "B2GP-PLYP-D3(BJ)": 10.79, "CCSD(T)": 10.86}], "agreement": {"margin": 0.05, "all methods": {"on_each_member's_sign": {"agree": 3, "disagree": 0}, "on_each_pair's_order": {"agree": 3, "disagree": 0}}, "PBE0-D3(BJ) against ωB97M-V": {"on_each_member's_sign": {"agree": 3, "disagree": 0}, "on_each_pair's_order": {"agree": 3, "disagree": 0}, "mean_difference": 0.06, "mean_absolute_difference_as_percent_of_the_mean_size": 0.6, "mean_absolute_difference_in_changes_between_members_as_percent_of_their_mean_size": 4.1}, "r²SCAN-D4 against ωB97M-V": {"on_each_member's_sign": {"agree": 3, "disagree": 0}, "on_each_pair's_order": {"agree": 3, "disagree": 0}, "mean_difference": -0.0133, "mean_absolute_difference_as_percent_of_the_mean_size": 0.4, "mean_absolute_difference_in_changes_between_members_as_percent_of_their_mean_size": 5.8}, "B2GP-PLYP-D3(BJ) against ωB97M-V": {"on_each_member's_sign": {"agree": 3, "disagree": 0}, "on_each_pair's_order": {"agree": 3, "disagree": 0}, "mean_difference": -0.00667, "mean_absolute_difference_as_percent_of_the_mean_size": 0.1, "mean_absolute_difference_in_changes_between_members_as_percent_of_their_mean_size": 0.6}, "CCSD(T) against ωB97M-V": {"on_each_member's_sign": {"agree": 3, "disagree": 0}, "on_each_pair's_order": {"agree": 3, "disagree": 0}, "mean_difference": 0.0933, "mean_absolute_difference_as_percent_of_the_mean_size": 0.9, "mean_absolute_difference_in_changes_between_members_as_percent_of_their_mean_size": 4.1}}}, {"quantity": "the threshold at 0 K of dissociative attachment, with the electron on what remains, in eV", "methods_and_checks": ["A threshold is the least energy that an electron has to bring for the parts at rest, with no barrier or resonance calculated, and a negative one means that the step gives out energy. Single points in PySCF, in a triple-zeta basis with diffuse functions (quadruple zeta for CCSD(T)), on ωB97X-D3(BJ) structures, with a shared spin–orbit shift and, unless the value is vertical, zero-point energy. A member may never have been made. Each ion has the lowest form that any start reached. Other isomers weren't searched for, and may lie lower. Thresholds of attachment aren't checked against measurements."], "members": [{"member": "e⁻ + AlH2(SiH3) → AlH2⁻ + SiH3 (X = H)", "ωB97M-V": 1.91, "PBE0-D3(BJ)": 1.87, "r²SCAN-D4": 1.81, "B2GP-PLYP-D3(BJ)": 1.99, "CCSD(T)": 1.86}, {"member": "e⁻ + AlMe2(SiH3) → AlMe2⁻ + SiH3 (X = Me)", "ωB97M-V": 2.16, "PBE0-D3(BJ)": 2.14, "r²SCAN-D4": 2.08, "B2GP-PLYP-D3(BJ)": 2.16, "CCSD(T)": 2.06}, {"member": "e⁻ + Al(SiH3)Cl2 → AlCl2⁻ + SiH3 (X = Cl)", "ωB97M-V": 0.64, "PBE0-D3(BJ)": 0.69, "r²SCAN-D4": 0.69, "B2GP-PLYP-D3(BJ)": 0.73, "CCSD(T)": 0.69}], "agreement": {"margin": 0.05, "all methods": {"on_each_member's_sign": {"agree": 3, "disagree": 0}, "on_each_pair's_order": {"agree": 3, "disagree": 0}}, "PBE0-D3(BJ) against ωB97M-V": {"on_each_member's_sign": {"agree": 3, "disagree": 0}, "on_each_pair's_order": {"agree": 3, "disagree": 0}, "mean_difference": -0.00333, "mean_absolute_difference_as_percent_of_the_mean_size": 2.3, "mean_absolute_difference_in_changes_between_members_as_percent_of_their_mean_size": 5.9}, "r²SCAN-D4 against ωB97M-V": {"on_each_member's_sign": {"agree": 3, "disagree": 0}, "on_each_pair's_order": {"agree": 3, "disagree": 0}, "mean_difference": -0.0433, "mean_absolute_difference_as_percent_of_the_mean_size": 4.9, "mean_absolute_difference_in_changes_between_members_as_percent_of_their_mean_size": 9.9}, "B2GP-PLYP-D3(BJ) against ωB97M-V": {"on_each_member's_sign": {"agree": 3, "disagree": 0}, "on_each_pair's_order": {"agree": 3, "disagree": 0}, "mean_difference": 0.0567, "mean_absolute_difference_as_percent_of_the_mean_size": 3.6, "mean_absolute_difference_in_changes_between_members_as_percent_of_their_mean_size": 5.9}, "CCSD(T) against ωB97M-V": {"on_each_member's_sign": {"agree": 3, "disagree": 0}, "on_each_pair's_order": {"agree": 3, "disagree": 0}, "mean_difference": -0.0333, "mean_absolute_difference_as_percent_of_the_mean_size": 4.2, "mean_absolute_difference_in_changes_between_members_as_percent_of_their_mean_size": 9.9}}}]}